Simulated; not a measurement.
{"formula": "Ga2SeS2", "space_group": "Imm2", "property": "Bader charges", "method": {"name": "r²SCAN, with Bader's analysis of the density", "program": "our DFT code", "known_error": "In our tests on over 100 crystals, our DFT code's and VASP's mean charges of an element differed by 0.01 e in the median, and by about 0.3 e at most, in perchlorates, where our DFT code's match a calculation with all the electrons."}, "notes": ["A Bader charge is not an oxidation state: in a salt it's usually smaller, and in an alloy it also counts how the atoms share the space.", "Our own script averages the atoms' charges, and gives any maximum of the density on a bond between two like atoms of a non-metal or metalloid to those atoms.", "The remaining notes are on the crystal's structure and ground state.", "The gap in r²SCAN is typically 20 to 30% too narrow, by our tests."], "structure": {"cell": {"a": 3.703, "b": 11.458, "c": 5.411}, "sites": [["Ga", "4d", 0, 0.1619, 0], ["Se", "2a", 0, 0, 0.2591], ["S", "4d", 0, 0.3308, 0.2391]], "relaxed_in": "r²SCAN", "starting_structure": "a calculated one, made by putting other elements into a structure from the Materials Project or the Crystallography Open Database and relaxing it with the learned potential PET-OMat"}, "values": {"mean_charges_e": {"Ga": 1.24, "Se": -0.68, "S": -0.9}, "mean_basin_volumes_Å3": {"Ga": 13.3, "Se": 32.6, "S": 27.8}}, "ground_state": {"method": "r²SCAN", "program": "our DFT code", "energy_above_hull_meV_per_atom": 15, "magnetic_order": "none"}, "notes_on_the_results": {"notes": ["The remaining notes are on the crystal's structure and ground state.", "The crystal lies 15 meV per atom above another structure of this formula, one built by analogy with a form of Ga₂TeS₂, in space group I4_1md."]}, "run_times": {"this_property": ["Our DFT code, r²SCAN single point with Bader charges (5 atoms, 320 k-points): 8 s on 4 vCPUs (AMD EPYC)."]}}